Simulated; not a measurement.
{"formula": "Sc2IrSi2", "space_group": "P4/mbm", "property": "Mössbauer parameters", "of": {"nucleus": "193Ir"}, "method": {"name": "r²SCAN", "program": "dft", "known_error": "These runs use's own PAW data, which differ from the ground state's."}, "notes": ["Spin–orbit coupling is left out, which can move the gradients at and beside Ir. In our tests it moved some heavy elements' by next to nothing, and Bi's in Bi₂Se₃ by over half."], "caution": "The crystal's structure or ground state is in some doubt; see the notes after the results.", "structure": {"cell": {"a": 6.287, "c": 4.17}, "sites": [["Sc", "4g", 0.1728, 0.6728, 0], ["Ir", "2b", 0, 0, 0.5], ["Si", "4h", 0.3654, 0.8654, 0.5]], "relaxed_in": "r²SCAN", "starting_structure": "a calculated one from the Open Quantum Materials Database"}, "values": {"sites": {"Ir": {"isomer_shift_mm_per_s": 0.2, "quadrupole_splitting_mm_per_s": 0.9, "Vzz_1e21_V_per_m2": 5.86, "asymmetry": 0, "Vzz_axis": "along c"}}}, "ground_state": {"method": "r²SCAN", "program": "dft", "energy_above_hull_meV_per_atom": 12, "magnetic_order": "none"}, "notes_on_the_results": {"notes": ["The parameters are for atoms at rest. Velocities are for the γ ray of 73 keV. The splitting has the sign of eQVzz, for the ground level's tabulated quadrupole moment Q of +751 mb (Stone, IAEA, INDC(NDS)-0833, 2021).", "By Löwdin's projections in the DFT code, Ir's d orbitals hold 8.10 electrons, and dxy + dx²−y² − (dxz + dyz)/2 − dz² is −0.31, with z along the axis of Vzz. These counts move charge from anions to cations, so they compare only between sites with like neighbours, and to about 0.03 electron. A positive imbalance makes Vzz more positive, but uneven p orbitals, which aren't counted, often outweigh it.", "The isomer shift is against Ir metal, from the density at the nucleus by a straight line that is fitted to the measured shifts of 7 sites. So few sites make the known error itself unsure, and five of them are complex ions, which we calculated in salts of our own choice.", "The remaining notes are on the crystal's structure and ground state.", "Learned potentials relaxed some other structures of this formula and put them higher, and DFT didn't calculate them, so one may still be lower."]}, "run_times": {"this_property": ["r²SCAN single point with electric field gradients (10 atoms, 2,268 k-points): 51 s on 4 vCPUs (Intel Xeon).", "r²SCAN single point with electric field gradients on a coarser k-mesh as a check (10 atoms, 1,078 k-points): 34 s on 4 vCPUs (Intel Xeon).", "r²SCAN single point (10 atoms, 512 k-points): 19 s on 4 vCPUs (AMD EPYC).", "Together these used 6.9 vCPU-minutes."]}}